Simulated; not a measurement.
{"formula": "BaCaN4", "space_group": "C2", "property": "magnetic moments under pressure", "method": {"name": "r²SCAN, from cells of slightly less and more volume with the shape and atoms relaxed, at 0 K", "program": "dft", "known_error": "In our tests of r²SCAN on three strongly magnetic metals, the net moment's fall with pressure was within 12% of the measured one in two of them, but three times too small in YFe₂, and in 29 crystals whose d ln m/d ln V was 1 or more, another meta-GGA found no magnetic order in half, and typically differed by a factor of two in the rest."}, "caution": "The crystal's structure or ground state is in some doubt; see the notes after the results.", "structure": {"cell": {"a": 6.598, "b": 4.261, "c": 6.93, "beta": 105.33}, "sites": [["Ba", "2a", 0, 0, 0], ["Ca", "2b", 0, 0.5881, 0.5], ["N", "4c", 0.199, 0.1686, 0.6714], ["N", "4c", 0.2057, 0.445, 0.2321]], "relaxed_in": "r²SCAN", "starting_structure": "a calculated one from the Open Quantum Materials Database"}, "values": {"log_moment_slope_with_log_volume": 1.52, "hydrostatic_bulk_modulus_GPa": 56.1}, "ground_state": {"method": "r²SCAN", "program": "dft", "energy_above_hull_meV_per_atom": 48, "magnetic_order": "antiferromagnetic"}, "notes_on_the_results": {"notes": ["With 2% less and more volume (steps of 0.02 in ln V), and the shape and atoms relaxed, in the same magnetic order, the pressure changes by +1.21 and −1.04 GPa, which is a bulk modulus of 56.1 GPa. Each 1% of volume changes a by 0.35%, b by 0.40% and c by 0.21%, and the angles too.", "The integral of the spin density's size, which is 0.33 μB per atom, changes by −2.97% when squeezed and by +3.09% when stretched, so d ln m/d ln V is 1.52.", "The remaining notes are on the crystal's structure and ground state.", "Only some starts reach its moments, and DFT often gives such a metal moments that the real one lacks, so this one's may not be real."]}, "run_times": {"this_property": ["r²SCAN relaxation in a fixed cell, 7 runs (12 atoms, 540 k-points, spin-polarised): from 31 s (2 steps) to 60 s (4 steps) on 16 vCPUs (AMD EPYC), summing to 5.3 min."]}}